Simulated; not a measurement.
{"material": "amorphous Al₁O₁.₂₉N₀.₁₄ on monolayer WSe₂", "family": "amorphous insulators on monolayer channels", "design": {"channel": "WSe2", "host": "Al", "guest": null, "share": 0.5, "nitrogen": 0.1}, "what": "one periodic stack of amorphous Al₁O₁.₂₉N₀.₁₄ and monolayer WSe₂, with two interfaces", "formula": "Al61W12H8N9O82Se24", "method": "A stack is periodic, with one perfect trigonal prismatic sheet of 12 formula units between the two faces of a film of the insulator. The film was melted and quenched alone by the learned potential PET-MAD, with every mass set to 25 u, and four hydrogens on each face, which extra anions balance (two H₂O in an oxide). Restraints kept it within 21 Å, the anions apart, and each hydrogen on an anion near its face. That potential, with D3's dispersion, laid the sheet on the film and set the stack's height. Then r²SCAN+rVV10 relaxed its atoms for up to about eight steps at Γ, and r²SCAN at one other k-point lined up the sheet and the film's middle by the potentials at their atoms. The insulator's edges are medians over 6 cells of the glass alone, which PET-MAD quenched and r²SCAN relaxed. They are from PBE0 with 1/ε∞ of exact exchange, in one snapshot of PET-MAD's zero-point and 300 K vibrations. The sheet is cut from the 2H crystal, as r²SCAN+rVV10 relaxes that. Its edges are the free sheet's in HSE06, each moved as spin–orbit coupling moves r²SCAN's. The code is our DFT code, but for the crystal, the spin–orbit shifts and the glass's ε∞, which are VASP's.", "check_against_measurements": {"summary": "This method failed its check, against 20 barriers for holes by photoemission on MoS₂ and WS₂ of one or more layers. A change of insulator was 1.31 eV off (root mean square), where 0.5 was allowed and predicting no change gives 1.28. The values were 1.0 eV off, and the worst, one each of TiO₂ and ZnO, 2.5 eV. Three changes of channel on silica were 0.95 eV off, against 0.57. Six conduction edges by internal photoemission were from 0.4 eV too low to 1.4 eV too high. These figures are from before hydrogen was tethered to the anions in the melt. The channel's gap, which the barrier for electrons subtracts, is unchecked, as are the density, the permittivity and the bonds.", "properties": {}}, "caveats": ["The barriers rest on the dipoles of the film's faces, which the potential and the assumed amount of hydrogen set, and the standard errors leave that out. The potential feels no long-range field, and nothing keeps a film unpolarised. So a stack's barriers are for the film's middle, between faces whose own can differ by 2 eV. An insulator that is grown on a sheet may meet it quite differently, and its screening of the sheet's gap isn't included.", "A stack has a gap if r²SCAN gives it over 0.3 eV at its one k-point. The others are averaged in, and the mean is unsound if they are the majority.", "By our own rule, a cell is partly crystallised if its cations' strongest Bragg peak is over half a perfect crystal's. Glassy ones have 0.15 to 0.4 of it, and some lie between.", "The hybrid's gaps of these glasses can miss those of real films by about 2 eV either way. Silica's is 9.9 eV against a measured 8.9 (Afanas'ev and Stesmans, 2000).", "The quick quench leaves defects in some films, such as molecules of water, or silicon with under four anions."], "this_stack": {"electron_barrier_ev": 1.29, "hole_barrier_ev": 3.428, "r2scan_gap_at_one_k_point_ev": 2.287}, "mean_of_all_stacks": {"electron_barrier_ev": 1.203, "hole_barrier_ev": 3.514, "percent_with_a_gap": 100.0}, "partly_crystallised": false, "strongest_bragg_peak_of_the_cations": 0.198, "closest_pair_across_without_hydrogen": {"atoms": "Se–O", "angstrom": 2.89}, "hydrogens_on_no_anion": 0, "quench_ps": 13.8, "structure_from_learned_potential": {"lattice_angstrom": [[11.424, 0.0, 0.0], [-5.712, 9.894, 0.0], [0.0, 0.0, 26.361]], "sites_fractional": [["W", 0.171, 0.6734, 0.0681], ["Se", 0.8362, 0.3391, 0.0073], ["Se", 0.8377, 0.3405, 0.1308], ["W", 0.3377, 0.0062, 0.068], ["Se", 0.0041, 0.6723, 0.005], ["Se", 0.0055, 0.6748, 0.1317], ["W", 0.1724, 0.1735, 0.0671], ["Se", 0.8375, 0.839, 0.0052], ["Se", 0.8382, 0.8399, 0.1312], ["W", 0.3371, 0.5055, 0.0679], ["Se", 0.0037, 0.1729, 0.0047], ["Se", 0.0059, 0.1721, 0.1302], ["W", 0.504, 0.8399, 0.0682], ["Se", 0.1703, 0.506, 0.0048], ["Se", 0.1711, 0.507, 0.131], ["W", 0.5037, 0.3392, 0.0685], ["Se", 0.1714, 0.0057, 0.0044], ["Se", 0.1714, 0.0073, 0.1304], ["W", 0.6712, 0.6726, 0.0685], ["Se", 0.3393, 0.3403, 0.0041], ["Se", 0.3367, 0.3391, 0.1311], ["W", 0.8374, 0.0058, 0.068], ["Se", 0.5047, 0.673, 0.0054], ["Se", 0.5038, 0.6727, 0.1311], ["W", 0.6692, 0.1711, 0.0692], ["Se", 0.3378, 0.8396, 0.0048], ["Se", 0.3375, 0.84, 0.1313], ["W", 0.8382, 0.5084, 0.0689], ["Se", 0.5051, 0.1732, 0.0054], ["Se", 0.5031, 0.1721, 0.1319], ["W", 0.0049, 0.8397, 0.0679], ["Se", 0.6712, 0.506, 0.0056], ["Se", 0.6704, 0.5061, 0.1318], ["W", 0.0055, 0.3399, 0.0682], ["Se", 0.671, 0.0068, 0.0053], ["Se", 0.671, 0.005, 0.1316], ["O", 0.8718, 0.1518, 0.4747], ["Al", 0.8196, 0.4964, 0.6208], ["Al", 0.9618, 0.5388, 0.5247], ["Al", 0.5345, 0.2917, 0.4895], ["O", 0.0538, 0.831, 0.4461], ["N", 0.991, 0.5718, 0.5927], ["O", 0.4695, 0.8792, 0.6521], ["O", 0.2188, 0.555, 0.572], ["O", 0.5541, 0.3403, 0.5533], ["O", 0.1459, 0.4512, 0.7673], ["O", 0.701, 0.8959, 0.7183], ["O", 0.7767, 0.096, 0.6665], ["Al", 0.2519, 0.0301, 0.2975], ["Al", 0.8513, 0.2516, 0.6341], ["O", 0.011, 0.0956, 0.2883], ["Al", 0.6503, 0.5258, 0.6836], ["Al", 0.9762, 0.2639, 0.5258], ["N", 0.4022, 0.2001, 0.304], ["O", 0.8484, 0.5767, 0.4998], ["O", 0.977, 0.1682, 0.7371], ["O", 0.3341, 0.8624, 0.4804], ["Al", 0.1396, 0.5126, 0.6322], ["O", 0.8737, 0.3644, 0.8993], ["Al", 0.5527, 0.339, 0.7859], ["Al", 0.1032, 0.0107, 0.6257], ["O", 0.6493, 0.2696, 0.8105], ["Al", 0.9455, 0.3295, 0.3657], ["O", 0.4155, 0.7728, 0.3883], ["O", 0.467, 0.3876, 0.6709], ["N", 0.7432, 0.3133, 0.6134], ["O", 0.0359, 0.9329, 0.745], ["O", 0.3598, 0.1548, 0.4978], ["O", 0.0627, 0.4122, 0.3145], ["O", 0.1527, 0.024, 0.3531], ["Al", 0.982, 0.98, 0.3349], ["O", 0.7556, 0.692, 0.416], ["Al", 0.1149, 0.3441, 0.7128], ["O", 0.3178, 0.6641, 0.3071], ["N", 0.4047, 0.7243, 0.7439], ["Al", 0.1006, 0.8421, 0.7159], ["Al", 0.2994, 0.7826, 0.3456], ["N", 0.0715, 0.029, 0.5553], ["O", 0.9062, 0.179, 0.5819], ["O", 0.5974, 0.007, 0.278], ["O", 0.3431, 0.296, 0.3922], ["Al", 0.1746, 0.7775, 0.4492], ["O", 0.1493, 0.9399, 0.2484], ["Al", 0.2229, 0.3611, 0.8035], ["O", 0.8928, 0.5051, 0.81], ["Al", 0.4554, 0.1021, 0.3537], ["Al", 0.5928, 0.3116, 0.2936], ["Al", 0.4573, 0.6518, 0.3487], ["Al", 0.8734, 0.027, 0.6993], ["Al", 0.7156, 0.2062, 0.761], ["Al", 0.4167, 0.9558, 0.6042], ["O", 0.5668, 0.63, 0.6861], ["Al", 0.114, 0.7313, 0.6175], ["O", 0.3685, 0.6449, 0.5012], ["O", 0.9112, 0.7988, 0.3372], ["O", 0.8314, 0.3481, 0.4082], ["O", 0.3671, 0.3859, 0.4966], ["O", 0.6679, 0.4755, 0.7479], ["Al", 0.7262, 0.5858, 0.468], ["O", 0.3411, 0.9441, 0.3225], ["O", 0.1183, 0.6417, 0.4921], ["O", 0.0467, 0.2906, 0.4014], ["Al", 0.789, 0.2532, 0.4645], ["Al", 0.6923, 0.8352, 0.8403], ["O", 0.6882, 0.5446, 0.614], ["Al", 0.5664, 0.7314, 0.7362], ["O", 0.1877, 0.6709, 0.6635], ["O", 0.4775, 0.397, 0.8276], ["O", 0.1486, 0.7364, 0.3825], ["O", 0.3424, 0.5271, 0.8286], ["O", 0.851, 0.5693, 0.3719], ["O", 0.2476, 0.3101, 0.742], ["Al", 0.574, 0.2203, 0.5927], ["O", 0.4411, 0.573, 0.412], ["Al", 0.75, 0.8433, 0.4135], ["Al", 0.4303, 0.0427, 0.4848], ["Al", 0.0328, 0.6698, 0.8121], ["O", 0.0954, 0.2344, 0.8364], ["Al", 0.7036, 0.809, 0.5144], ["O", 0.9076, 0.3676, 0.5108], ["O", 0.0139, 0.3593, 0.6605], ["O", 0.8853, 0.994, 0.3868], ["O", 0.8473, 0.201, 0.3218], ["Al", 0.2285, 0.4885, 0.2939], ["O", 0.5832, 0.8938, 0.8555], ["O", 0.618, 0.6789, 0.8838], ["O", 0.639, 0.6287, 0.5155], ["O", 0.6394, 0.7432, 0.3481], ["Al", 0.7314, 0.1704, 0.272], ["Al", 0.5107, 0.5591, 0.8354], ["Al", 0.8999, 0.0195, 0.5835], ["O", 0.0886, 0.8534, 0.6474], ["N", 0.1194, 0.1071, 0.4539], ["O", 0.6862, 0.2852, 0.2502], ["O", 0.1621, 0.3606, 0.2447], ["Al", 0.3047, 0.4807, 0.5366], ["O", 0.6157, 0.696, 0.7943], ["O", 0.8236, 0.2011, 0.8098], ["Al", 0.4204, 0.3608, 0.3317], ["Al", 0.2648, 0.7026, 0.5312], ["O", 0.4977, 0.0612, 0.5529], ["O", 0.8312, 0.5696, 0.6811], ["O", 0.2664, 0.8195, 0.5794], ["Al", 0.3317, 0.7807, 0.6982], ["O", 0.3727, 0.4826, 0.3159], ["Al", 0.2797, 0.6102, 0.788], ["Al", 0.2462, 0.1187, 0.408], ["N", 0.6121, 0.4623, 0.3295], ["O", 0.8529, 0.882, 0.4784], ["O", 0.1482, 0.3141, 0.5299], ["Al", 0.7073, 0.4029, 0.3854], ["N", 0.6, 0.4205, 0.4411], ["O", 0.3735, 0.064, 0.4138], ["Al", 0.9786, 0.9016, 0.8069], ["Al", 0.8182, 0.3443, 0.8386], ["O", 0.6218, 0.8293, 0.4582], ["Al", 0.4525, 0.7151, 0.4446], ["Al", 0.4172, 0.5068, 0.6531], ["Al", 0.3319, 0.2524, 0.7035], ["O", 0.8155, 0.3429, 0.7245], ["Al", 0.9829, 0.136, 0.4287], ["Al", 0.9409, 0.1386, 0.8066], ["Al", 0.9841, 0.7346, 0.383], ["O", 0.8719, 0.2007, 0.2291], ["O", 0.1939, 0.6792, 0.8263], ["Al", 0.4294, 0.0734, 0.7092], ["Al", 0.2186, 0.2013, 0.511], ["Al", 0.9941, 0.2368, 0.2796], ["Al", 0.7332, 0.6434, 0.3483], ["O", 0.6207, 0.2362, 0.3528], ["O", 0.2539, 0.4687, 0.667], ["Al", 0.4389, 0.4285, 0.4352], ["O", 0.4294, 0.5093, 0.5858], ["O", 0.0265, 0.6804, 0.7453], ["N", 0.8632, 0.9577, 0.8232], ["Al", 0.8493, 0.5069, 0.7401], ["O", 0.4293, 0.2045, 0.7436], ["O", 0.5752, 0.0665, 0.7311], ["O", 0.4579, 0.1028, 0.6421], ["O", 0.2328, 0.1318, 0.6607], ["Al", 0.0239, 0.9435, 0.4887], ["O", 0.738, 0.8932, 0.5699], ["O", 0.6094, 0.187, 0.4736], ["Al", 0.575, 0.5047, 0.5653], ["Al", 0.6198, 0.9751, 0.6881], ["O", 0.9476, 0.9995, 0.6461], ["O", 0.0213, 0.7989, 0.8395], ["O", 0.2867, 0.9074, 0.7165], ["H", 0.0892, 0.9687, 0.2355], ["H", 0.2112, 0.333, 0.2226], ["H", 0.6207, 0.9434, 0.2918], ["H", 0.8865, 0.263, 0.2018], ["H", 0.8962, 0.2996, 0.9122], ["H", 0.5958, 0.6809, 0.9191], ["H", 0.2532, 0.7524, 0.8483], ["H", 0.6166, 0.9889, 0.8528]]}, "structure_after_r2scan": {"lattice_angstrom": [[11.424, 0.0, 0.0], [-5.712, 9.894, 0.0], [0.0, 0.0, 26.361]], "sites_fractional": [["W", 0.1545, 0.6833, 0.0658], ["Se", 0.8186, 0.3498, 0.0043], ["Se", 0.8216, 0.3503, 0.1295], ["W", 0.3212, 0.0166, 0.0657], ["Se", 0.9872, 0.6821, 0.0024], ["Se", 0.9893, 0.6851, 0.1296], ["W", 0.1551, 0.1829, 0.0642], ["Se", 0.8207, 0.8493, 0.0023], ["Se", 0.8218, 0.8503, 0.129], ["W", 0.3207, 0.5164, 0.0656], ["Se", 0.9868, 0.1832, 0.0015], ["Se", 0.9901, 0.182, 0.1276], ["W", 0.4882, 0.8506, 0.066], ["Se", 0.1539, 0.5164, 0.0022], ["Se", 0.1544, 0.5167, 0.1291], ["W", 0.4884, 0.3495, 0.0662], ["Se", 0.1548, 0.0154, 0.0014], ["Se", 0.1546, 0.0177, 0.1282], ["W", 0.6545, 0.6827, 0.0661], ["Se", 0.3233, 0.3511, 0.0019], ["Se", 0.32, 0.3487, 0.1285], ["W", 0.8206, 0.0162, 0.0654], ["Se", 0.4879, 0.6836, 0.0028], ["Se", 0.4873, 0.683, 0.1292], ["W", 0.6534, 0.1821, 0.067], ["Se", 0.3214, 0.8498, 0.0024], ["Se", 0.3212, 0.8502, 0.1293], ["W", 0.8215, 0.5178, 0.0668], ["Se", 0.4888, 0.1834, 0.0027], ["Se", 0.4865, 0.1823, 0.13], ["W", 0.9882, 0.8498, 0.0654], ["Se", 0.6552, 0.5161, 0.0029], ["Se", 0.6541, 0.5166, 0.1299], ["W", 0.9879, 0.3498, 0.0656], ["Se", 0.6542, 0.0175, 0.0025], ["Se", 0.6549, 0.0156, 0.1298], ["O", 0.8731, 0.1485, 0.4759], ["Al", 0.8237, 0.4946, 0.6214], ["Al", 0.9649, 0.5376, 0.5245], ["Al", 0.5365, 0.2908, 0.4902], ["O", 0.0559, 0.828, 0.4466], ["N", 0.9927, 0.5725, 0.5922], ["O", 0.4736, 0.8774, 0.6523], ["O", 0.2217, 0.5514, 0.5726], ["O", 0.5584, 0.3399, 0.554], ["O", 0.1508, 0.4484, 0.7681], ["O", 0.7045, 0.8929, 0.7189], ["O", 0.7805, 0.0939, 0.6673], ["Al", 0.2536, 0.0306, 0.297], ["Al", 0.8554, 0.2493, 0.6348], ["O", 0.0116, 0.096, 0.2883], ["Al", 0.6553, 0.5218, 0.6847], ["Al", 0.9799, 0.2615, 0.5265], ["N", 0.4036, 0.1996, 0.3045], ["O", 0.8505, 0.5718, 0.4983], ["O", 0.982, 0.1645, 0.7376], ["O", 0.3378, 0.8623, 0.4805], ["Al", 0.147, 0.5087, 0.6335], ["O", 0.8925, 0.3602, 0.8989], ["Al", 0.5585, 0.3346, 0.7872], ["Al", 0.1059, 0.0068, 0.6268], ["O", 0.656, 0.2659, 0.8117], ["Al", 0.9476, 0.3266, 0.3664], ["O", 0.4169, 0.7713, 0.3885], ["O", 0.4711, 0.3837, 0.6719], ["N", 0.7472, 0.3112, 0.6141], ["O", 0.0483, 0.9319, 0.7481], ["O", 0.3626, 0.1531, 0.4999], ["O", 0.0663, 0.4108, 0.3158], ["O", 0.1542, 0.0247, 0.3528], ["Al", 0.9833, 0.9789, 0.3343], ["O", 0.7585, 0.6904, 0.4158], ["Al", 0.1188, 0.3401, 0.7137], ["O", 0.3197, 0.664, 0.3069], ["N", 0.4097, 0.7204, 0.7441], ["Al", 0.1074, 0.8388, 0.7176], ["Al", 0.3016, 0.7821, 0.3455], ["N", 0.0734, 0.0248, 0.5562], ["O", 0.9108, 0.1762, 0.5828], ["O", 0.6033, 0.9994, 0.2784], ["O", 0.3442, 0.2964, 0.3923], ["Al", 0.1781, 0.7763, 0.4493], ["O", 0.1501, 0.941, 0.2481], ["Al", 0.2262, 0.3584, 0.8046], ["O", 0.8968, 0.4996, 0.8109], ["Al", 0.4555, 0.1019, 0.3542], ["Al", 0.5931, 0.3093, 0.2935], ["Al", 0.4591, 0.6513, 0.3488], ["Al", 0.8757, 0.0246, 0.6997], ["Al", 0.7209, 0.2024, 0.7618], ["Al", 0.4196, 0.9543, 0.6049], ["O", 0.5724, 0.6266, 0.6871], ["Al", 0.117, 0.7281, 0.6185], ["O", 0.3729, 0.6442, 0.5022], ["O", 0.9139, 0.7974, 0.3371], ["O", 0.8324, 0.3445, 0.4086], ["O", 0.371, 0.3852, 0.4968], ["O", 0.6723, 0.47, 0.7486], ["Al", 0.7288, 0.5841, 0.4677], ["O", 0.3427, 0.944, 0.323], ["O", 0.1226, 0.6412, 0.4925], ["O", 0.0469, 0.2865, 0.4025], ["Al", 0.792, 0.2518, 0.4655], ["Al", 0.6982, 0.8308, 0.8415], ["O", 0.6926, 0.5429, 0.6149], ["Al", 0.5716, 0.728, 0.7371], ["O", 0.1917, 0.6667, 0.6639], ["O", 0.4854, 0.3942, 0.8288], ["O", 0.1505, 0.7349, 0.3826], ["O", 0.3484, 0.5236, 0.8291], ["O", 0.8528, 0.5667, 0.3717], ["O", 0.2526, 0.3073, 0.7435], ["Al", 0.5777, 0.2193, 0.5935], ["O", 0.4442, 0.5732, 0.4123], ["Al", 0.7497, 0.8398, 0.4119], ["Al", 0.433, 0.042, 0.4859], ["Al", 0.0368, 0.6638, 0.8136], ["O", 0.0986, 0.2321, 0.8375], ["Al", 0.7073, 0.8088, 0.5141], ["O", 0.9138, 0.3668, 0.511], ["O", 0.0185, 0.3567, 0.6612], ["O", 0.8866, 0.9917, 0.3868], ["O", 0.8492, 0.2006, 0.3218], ["Al", 0.2309, 0.4887, 0.2937], ["O", 0.5881, 0.8881, 0.8567], ["O", 0.6247, 0.6758, 0.8846], ["O", 0.6444, 0.6282, 0.5159], ["O", 0.6421, 0.743, 0.3485], ["Al", 0.7319, 0.1657, 0.2722], ["Al", 0.5168, 0.5557, 0.8365], ["Al", 0.9028, 0.0155, 0.5841], ["O", 0.0936, 0.8506, 0.6491], ["N", 0.1217, 0.1051, 0.4547], ["O", 0.6833, 0.2776, 0.2506], ["O", 0.1629, 0.3623, 0.2443], ["Al", 0.309, 0.4785, 0.5373], ["O", 0.6207, 0.6925, 0.795], ["O", 0.8275, 0.1941, 0.81], ["Al", 0.4221, 0.3602, 0.3316], ["Al", 0.2676, 0.6997, 0.5321], ["O", 0.5007, 0.0597, 0.5538], ["O", 0.8362, 0.5662, 0.6821], ["O", 0.2701, 0.8169, 0.5801], ["Al", 0.3362, 0.7766, 0.6985], ["O", 0.3748, 0.4826, 0.3161], ["Al", 0.2856, 0.6073, 0.7888], ["Al", 0.247, 0.1188, 0.4076], ["N", 0.6138, 0.4604, 0.3296], ["O", 0.8563, 0.8805, 0.4785], ["O", 0.1522, 0.3116, 0.5308], ["Al", 0.7086, 0.4002, 0.3853], ["N", 0.6013, 0.4186, 0.4409], ["O", 0.3749, 0.0659, 0.4145], ["Al", 0.9843, 0.8962, 0.8089], ["Al", 0.8261, 0.3386, 0.8397], ["O", 0.6245, 0.8276, 0.4579], ["Al", 0.4543, 0.7146, 0.4451], ["Al", 0.4231, 0.5038, 0.654], ["Al", 0.3359, 0.2492, 0.7047], ["O", 0.8212, 0.3391, 0.7255], ["Al", 0.9832, 0.1317, 0.4296], ["Al", 0.9455, 0.133, 0.8074], ["Al", 0.985, 0.7323, 0.3835], ["O", 0.874, 0.2043, 0.2289], ["O", 0.1994, 0.6754, 0.8273], ["Al", 0.4342, 0.0703, 0.7102], ["Al", 0.2211, 0.1978, 0.512], ["Al", 0.9963, 0.2383, 0.2791], ["Al", 0.7355, 0.6411, 0.3481], ["O", 0.6215, 0.2342, 0.3529], ["O", 0.259, 0.4636, 0.6677], ["Al", 0.4407, 0.428, 0.4354], ["O", 0.4342, 0.5076, 0.5866], ["O", 0.0318, 0.6765, 0.7466], ["N", 0.869, 0.9528, 0.824], ["Al", 0.8537, 0.5023, 0.7412], ["O", 0.4335, 0.2009, 0.7447], ["O", 0.5798, 0.0638, 0.7318], ["O", 0.4616, 0.1009, 0.6431], ["O", 0.2351, 0.1296, 0.6616], ["Al", 0.0265, 0.9412, 0.4893], ["O", 0.7403, 0.8906, 0.5703], ["O", 0.612, 0.1859, 0.4742], ["Al", 0.5808, 0.505, 0.5659], ["Al", 0.6235, 0.9722, 0.6887], ["O", 0.9494, 0.9943, 0.647], ["O", 0.0228, 0.791, 0.8416], ["O", 0.2926, 0.9038, 0.7173], ["H", 0.0927, 0.9722, 0.2342], ["H", 0.211, 0.3368, 0.2208], ["H", 0.6315, 0.9393, 0.2921], ["H", 0.8858, 0.2687, 0.2028], ["H", 0.9289, 0.3042, 0.9092], ["H", 0.6037, 0.6787, 0.9198], ["H", 0.2568, 0.7458, 0.8507], ["H", 0.6198, 0.9832, 0.855]]}, "definitions": "The barrier for holes is the channel's valence edge less the insulator's, and that for electrons is the insulator's conduction edge less the channel's. By our own rule, the glass's valence edge passes over one filled level for every 20 anions, which in oxides usually puts it 0.2 to 0.7 eV under the highest, and with nitrogen can put it further. Its conduction edge passes over up to as many empty levels that are spread over fewer than ten atoms.", "run_times": ["r²SCAN and HSE06 on the channel in our DFT code, 2 runs (3 to 12 atoms): 24 to 45 s each on 16 vCPUs (AMD EPYC, Intel Xeon).", "melt, quench and vibrations of the glass with PET-MAD, 6 runs (124 atoms): 1,336 to 3,092 s each on 4 vCPUs (AMD EPYC, Intel Xeon).", "r²SCAN relaxation of the glass in our DFT code, 6 runs (124 atoms): 96 to 401 s each on 16 vCPUs (AMD EPYC, Intel Xeon).", "levels of the glass in our DFT code, once with HSE06 and twice with dielectric-dependent PBE0, 6 runs (124 atoms): 102 to 258 s each on 16 vCPUs (AMD EPYC, Intel Xeon).", "melt and quench of the film with PET-MAD, 16 runs (160 atoms): 1,714 to 3,637 s each on 4 vCPUs (AMD EPYC).", "relaxation of the sheet on the film with PET-MAD and D3, 16 runs (196 atoms): 325 to 859 s each on 4 vCPUs (AMD EPYC, Intel Xeon).", "r²SCAN+rVV10 relaxation of the stack in our DFT code, 16 runs (196 atoms): 58 to 157 s each on 16 vCPUs (AMD EPYC, Intel Xeon)."]}